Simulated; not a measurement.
{"formula": "Ca3PtGa3", "space_group": "C2/m", "property": "relaxed structure and formation energy", "method": {"name": "r²SCAN", "program": "dft", "known_error": "On alloys and other crystals with few anions or none in our tests, it missed measured formation enthalpies by 0.05 eV per atom and volumes by 1.5% on average. Its competing phases and elements may have used any of our builds. Put on one zero, their energies agreed within 0.13 meV per atom in nine of ten, but about one magnetic run in fifty ended in another state."}, "notes": ["A learned potential took the relaxation's first steps, and DFT finished it. No distortion of lower symmetry was looked for, except any that an order of spins or orbitals brings, so the crystal may be unstable against one.", "The values with spin–orbit coupling rest on a further run, with no atom moved. All the others leave it out.", "The hull is built from a list of measured and predicted phases of these elements, in the same method. Most of those were relaxed by a learned potential and then loosely by DFT, which in a few left the potential's cell as it was.", "In our tests the cohesive energies of 22 transition metals missed by 0.4 eV per atom on average, and a compound carries its elements' errors in proportion.", "The states at the Fermi level are averaged over about 0.1 eV.", "A label such as Ca1 counts that element's sites, in the structure's order.", "The formation energy is relative to fcc Ca, fcc Pt and α-Ga.", "Our list of phases has no other structure of this formula, so none was compared."], "structure": {"cell": {"a": 10.92, "b": 4.355, "c": 14.763, "beta": 109.1}, "sites": [["Ca", "4i", 0.0203, 0, 0.384], ["Ca", "4i", 0.1096, 0, 0.9239], ["Ca", "4i", 0.2451, 0, 0.2333], ["Pt", "4i", 0.2635, 0, 0.6127], ["Ga", "4i", 0.3366, 0, 0.4602], ["Ga", "4i", 0.4001, 0, 0.9231], ["Ga", "4i", 0.4582, 0, 0.7665]], "relaxed_in": "r²SCAN", "before_relaxation": {"source": "a calculated one from the Alexandria database", "space_group": "C2/m", "cell": {"a": 11.081, "b": 4.281, "c": 15.005, "beta": 108.72}, "sites": [["Ca", "4i", 0.0196, 0, 0.3843], ["Ca", "4i", 0.1116, 0, 0.9233], ["Ca", "4i", 0.2452, 0, 0.2344], ["Pt", "4i", 0.2663, 0, 0.6154], ["Ga", "4i", 0.3392, 0, 0.4617], ["Ga", "4i", 0.3981, 0, 0.923], ["Ga", "4i", 0.4634, 0, 0.7669]]}}, "values": {"formation_energy_eV_per_atom": -0.716, "energy_above_hull_meV_per_atom": 34, "cohesive_energy_eV_per_atom": 3.64, "band_gap_eV": 0.0, "states_at_fermi_level_per_eV_per_atom": 0.62, "unenhanced_sommerfeld_coefficient_mJ_per_K2_per_mol_of_atoms": 1.46, "density_g_per_cm3": 5.25, "volume_Å3_per_atom": 23.69, "magnetic_order": "none", "formation_energy_with_spin_orbit_eV_per_atom": -0.71, "band_gap_with_spin_orbit_eV": 0.0, "states_at_fermi_level_with_spin_orbit_per_eV_per_atom": 0.61, "dimensions_of_bonding": 3, "is_polar": false, "nearest_neighbours_Å": {"Pt–Ga": 2.51, "Ga–Ga": 2.58, "Ca–Ga": 3.11, "Ca–Pt": 3.12}, "neighbours": {"Ca1": "4 Pt (1 at 3.12, 2 at 3.20 and 1 at 3.55 Å), 7 Ga at 3.17 to 3.39 Å and 4 Ca (1 at 3.60, 2 at 3.79 and 1 at 3.81 Å)", "Ca2": "7 Ga (4 at 3.16, 1 at 3.18 and 2 at 3.22 Å) and 6 Ca at 3.78 to 3.88 Å", "Ca3": "6 Ga at 3.11 to 3.24 Å, 2 Pt at 3.17 Å and 6 Ca (2 at 3.79, 2 at 3.81 and 2 at 3.88 Å)", "Pt": "4 Ga (2 at 2.51, 1 at 2.55 and 1 at 2.62 Å) and 5 Ca (1 at 3.12, 2 at 3.17 and 2 at 3.20 Å)", "Ga1": "3 Pt (2 at 2.51 and 1 at 2.62 Å), 6 Ca at 3.17 to 3.39 Å and 3 Ga (2 at 3.34 and 1 at 3.37 Å)", "Ga2": "2 Ga at 2.58 and 2.59 Å (114° apart) and 7 Ca (4 at 3.16, 1 at 3.18 and 2 at 3.19 Å)", "Ga3": "1 Pt at 2.55 Å, 1 Ga at 2.59 Å (Pt–Ga–Ga 115°) and 7 Ca at 3.11 to 3.24 Å"}, "shortest_distances_of_other_pairs_Å": {"Pt–Pt": 3.91}, "lowest_mixture_of_other_formulas": [{"formula": "Ca3Pt2Ga2", "space_group": "Pbcm", "share_of_atoms": 0.5, "formation_energy_eV_per_atom": -0.936, "structure_is_from": "the Materials Project"}, {"formula": "Ca3Ga5", "space_group": "Cmcm", "share_of_atoms": 0.286, "formation_energy_eV_per_atom": -0.588, "structure_is_from": "the Materials Project"}, {"formula": "CaGa", "space_group": "Cmcm", "share_of_atoms": 0.214, "formation_energy_eV_per_atom": -0.534, "structure_is_from": "the Materials Project"}], "energy_above_that_mixture_meV_per_atom": 34}, "notes_on_the_results": {"notes": ["The relaxed crystal is itself among the listed phases, one from Alexandria.", "No moments survive from a start with parallel spins."]}, "run_times": {"relaxation_and_ground_state": ["The learned potential PET-MAD, first guess at the structure, which DFT may not use (14 atoms): 16 s on 4 vCPUs (AMD EPYC).", "r²SCAN single point, 2 runs (14 atoms): 22 s (120 k-points, light settings) and 27 s (36 k-points, spin-polarised) on 4 vCPUs (AMD EPYC).", "r²SCAN single point, 2 runs (14 atoms): 16 s (120 k-points, spin-polarised, light settings) and 18 s (288 k-points) on 16 vCPUs (AMD EPYC).", "r²SCAN relaxation (14 atoms, 120 k-points, 5 steps): 9 s on 16 vCPUs (AMD EPYC).", "r²SCAN single point with band energies (14 atoms, 144 k-points, bands at 232 k-points): 33 s on 16 vCPUs (AMD EPYC).", "r²SCAN single point with density of states (14 atoms, 98 k-points, 784-point k-mesh for the density of states): 17 s on 16 vCPUs (AMD EPYC).", "r²SCAN+SOC single point with density of states (14 atoms, 98 k-points, 784-point k-mesh for the density of states): 96 s on 16 vCPUs (AMD EPYC).", "Together these used 55 vCPU-minutes."]}}